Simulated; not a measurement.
{"formula": "Ir", "space_group": "Fm-3m", "property": "dilute substitutional solute", "of": {"solute": "Cu"}, "method": {"name": "r²SCAN supercell, relaxed in a fixed cell and corrected for its strain", "program": "dft", "known_error": "In pure non-magnetic metals, plain r²SCAN missed 22 measured heats of solution by 0.13 eV on average and up to 0.5, 32 changes of volume by 0.6 Å³ and up to 3.8, with transition metals' the worst, and 18 bindings with a vacancy by 0.07 eV and up to 0.2, and all three heats at saturation were 0.3 to 0.7 eV too high."}, "notes": ["One atom of Cu took the place of one of Ir in a supercell of 48 atoms that repeats every 9.4 Å, and the atoms were relaxed in the fixed cell.", "No site between the atoms was calculated. Each relaxation kept its starting symmetry, so a lower form with less would have been missed. Zero-point motion and the entropy of vibrations are left out.", "The values leave out spin–orbit coupling."], "caution": "The crystal's structure or ground state is in some doubt; see the notes after the results.", "structure": {"cell": {"a": 3.844}, "sites": [["Ir", "4a", 0, 0, 0]], "relaxed_in": "r²SCAN", "starting_structure": "a measured one from the Crystallography Open Database"}, "values": {"replaces": "Ir", "heat_of_solution_from_its_element_eV": 0.44, "heat_of_solution_at_saturation_eV": 0.44, "change_of_volume_Å3_per_solute_atom": -1.8, "strongest_binding_with_a_neighbouring_vacancy_eV": -0.14}, "ground_state": {"method": "r²SCAN", "program": "dft", "energy_above_hull_meV_per_atom": 0, "magnetic_order": "none"}, "notes_on_the_results": {"notes": ["Its heat of solution is 0.44 eV, counted from fcc Cu (space group Fm-3m). None of the compounds of Cu that were calculated would form first, so the heat at saturation is the same. The higher that is, the less dissolves.", "Relaxing moves the nearest atoms: 12 Ir by under 0.01 Å on average. By the cell's stress and the host's bulk modulus, each atom of Cu would shrink the crystal by 1.8 Å³, or 13% of a mean atom's volume. The Cu has next to no moment.", "Its binding energy with a vacancy of Ir at 2.72 Å is −0.14 eV, so they repel. There the Cu moves 0.07 Å towards the empty site. That is counted from the solute and the vacancy in cells of their own, with every cell corrected for its strain.", "The remaining notes are on the crystal's structure and ground state.", "Learned potentials relaxed some other structures of this formula and put them higher, and DFT didn't calculate them, so one may still be lower."]}, "run_times": {"this_property": ["Choice of a supercell: 4 s on 16 vCPUs (AMD EPYC).", "r²SCAN single point, 3 runs (1 atom, 10,368 k-points): 27 to 28 s each on 4 vCPUs (AMD EPYC), summing to 82 s.", "r²SCAN single point, 7 runs: from 52 s (47 atoms, 3×3×3 k-mesh, spin-polarised) to 9.5 min (47 atoms, 6×6×6 k-mesh) on 16 vCPUs (AMD EPYC), summing to 22 min.", "r²SCAN relaxation in a fixed cell, 6 runs (3×3×3 k-mesh): from 26 s (48 atoms, 4 steps) to 80 s (47 atoms, 5 steps) on 16 vCPUs (AMD EPYC), summing to 4.5 min.", "Together these used 7.2 vCPU-hours.", "Its runs, timed or not, include those on the perfect crystal, but not any shared ones behind its elements' energies and its competing phases."]}}